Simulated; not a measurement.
{"material": "amorphous Ti₉₂La₈ oxide", "nominal_atomic_percent": {"La": 2.7, "O": 66.22, "Ti": 31.08}, "how_its_cells_were_made": "The learned potential PET-MAD-S 1.6 cooled 6 melts of about 100 atoms (starting temperature 2800 to 3300 K) at 61 to 73 K/ps, with its pressure corrected to DFT's, to 45% of their starting temperature, and then to 300 K in a few ps. VASP, in r²SCAN+rVV10 without spin, then relaxed each glass's atoms and volume at 0 K. Springs kept the hot anions from pairing. So fast a quench leaves more disorder than a real glass has, and the composition may really crystallise or unmix.", "cell": "Number 2 of 6. One cell's values scatter about the glass's.", "atoms_in_the_cell": {"La": 4, "O": 66, "Ti": 30}, "structure": {"method": "A learned potential's quench, last relaxed in r²SCAN+rVV10 by our DFT code.", "cubic_cell_side_angstrom": 10.552, "positions_angstrom": {"La": [[6.27, 5.96, 1.59], [8.21, 0.84, 4.08], [0.78, 3.11, 4.9], [10.48, 3.85, 1.45]], "O": [[4.06, 5.49, 10.51], [6.46, 2.15, 5.34], [10.25, 9.97, 3.74], [1.01, 6.72, 9.13], [4.56, 2.53, 1.62], [10.34, 7.03, 2.8], [3.2, 7.51, 2.66], [6.38, 9.73, 4.41], [2.15, 3.3, 0.15], [2.2, 10.21, 6.84], [3.79, 2.67, 9.1], [5.3, 7.09, 3.93], [7.15, 1.54, 7.94], [6.78, 0.7, 2.05], [2.24, 3.1, 2.76], [3.63, 7.88, 8.21], [5.77, 9.93, 8.22], [7.24, 4.7, 5.81], [1.61, 8.35, 4.53], [4.59, 0.89, 6.67], [2.18, 5.64, 4.42], [6.27, 4.0, 10.36], [8.8, 8.23, 4.46], [0.39, 1.41, 0.44], [1.15, 9.09, 1.72], [7.5, 8.53, 2.34], [1.72, 5.52, 1.65], [3.55, 0.28, 9.14], [0.89, 9.71, 9.41], [8.28, 4.11, 7.96], [0.19, 1.03, 6.07], [9.86, 4.52, 3.68], [8.43, 8.52, 8.16], [9.41, 6.44, 6.83], [7.81, 9.95, 10.16], [5.95, 5.76, 8.23], [9.38, 10.37, 1.57], [4.38, 4.93, 2.62], [8.42, 5.15, 0.9], [3.87, 10.12, 3.24], [5.52, 3.22, 7.57], [0.73, 4.34, 7.26], [5.9, 1.29, 10.25], [8.45, 6.14, 9.09], [7.55, 6.06, 3.56], [4.86, 9.3, 0.98], [10.14, 4.29, 9.68], [4.63, 4.51, 5.3], [2.79, 2.91, 6.37], [0.04, 9.13, 6.59], [9.64, 7.96, 0.48], [2.71, 7.94, 0.12], [7.27, 3.37, 2.72], [4.25, 1.74, 4.32], [6.64, 7.71, 0.05], [8.12, 10.11, 6.3], [1.75, 0.76, 3.86], [7.08, 7.4, 6.13], [10.16, 1.95, 2.95], [1.37, 1.81, 8.54], [8.37, 2.43, 0.23], [3.22, 5.06, 8.23], [9.43, 0.6, 8.64], [2.55, 0.59, 1.29], [8.88, 2.8, 5.39], [4.24, 9.02, 5.84]], "Ti": [[5.2, 1.38, 8.54], [0.88, 8.37, 10.49], [6.35, 2.29, 1.17], [9.25, 0.82, 10.48], [10.31, 5.51, 8.31], [8.1, 4.39, 4.03], [0.52, 0.29, 7.68], [9.48, 8.57, 2.59], [2.42, 1.48, 10.08], [2.95, 6.69, 9.32], [8.18, 4.25, 9.94], [4.96, 4.49, 8.97], [0.55, 0.54, 2.28], [3.06, 4.41, 1.33], [2.25, 3.46, 7.93], [3.35, 1.63, 2.74], [1.2, 9.96, 5.13], [7.51, 5.89, 7.18], [4.05, 5.76, 4.18], [7.59, 10.28, 8.01], [8.24, 7.85, 9.86], [7.58, 2.93, 6.67], [4.79, 10.4, 4.87], [9.04, 8.31, 6.32], [6.9, 7.83, 4.33], [3.88, 9.6, 7.56], [1.55, 6.94, 3.3], [3.23, 9.1, 1.79], [6.61, 9.62, 1.05], [4.74, 2.75, 5.82]]}}, "density": {"method": "The volume that VASP's r²SCAN+rVV10 gave after the learned potential's quench.", "known_error": "It was 4% from the measured density (root mean square) in 45 oxide glasses and dense films.", "g_per_cm3": 4.31}, "thermal_conductivity": {"method": "Calculated by the harmonic theory of Allen and Feldman, in r²SCAN+rVV10 without spin, by our plane-wave PAW DFT code. That relaxed the cell's atoms again at its volume, to 0.003 eV/Å, and found its force constants by perturbation theory, at 500 eV and Γ. They were interpolated to 4×4×4 wavevectors, with the long-ranged forces of the Born charges. A mode's diffusivity sums its couplings to the others by the heat flux, and we gave that sum's delta function a Gaussian's standard deviation of 1.2 meV, which is four spacings of the lower half of the modes. The modes have Bose–Einstein statistics, and the structure is frozen at every temperature. Anharmonicity, the long free paths of sound waves, any electrons' heat and a film's interfaces are left out.", "known_error": "It usually reads low, and it failed its check on films. For about 55 bulk oxide glasses at room temperature, it gave a median 0.8 of the measured value, and 0.65 to 1.1 for eight in ten. About a quarter of those were measured as diffusivities, which we multiplied by our own heat capacities. For 19 oxide and nitride films the median was 0.8 too, but that range was 0.5 to 1.6, and it predicted the changes between one laboratory's films no better than assuming none. In–Zn and In–Ga–Zn oxides read 0.45 to 0.75, and no oxide of Hf or Zr could be checked. Other temperatures are nearly unchecked, and the cold values can be much lower still, as Si₃N₄'s was at 100 K.", "at_300_k_w_per_m_k": 1.09, "along_x_y_and_z_at_300_k_w_per_m_k": [1.07, 1.04, 1.17], "by_temperature_w_per_m_k": {"100 K": 0.486, "150 K": 0.717, "200 K": 0.886, "250 K": 1.01, "300 K": 1.09, "400 K": 1.2, "500 K": 1.27, "600 K": 1.3}}, "dielectric_response": {"method": "Perturbation theory in r²SCAN+rVV10 by our DFT code, on a shifted 2×2×2 mesh, with the ions' part from the harmonic modes at Γ. One soft mode can dominate that part in a cell.", "known_error": "These weren't themselves checked against measurements. In 356 oxide cells both constants were a median 2% above those of a method in VASP, whose static constant erred by about 25% against measured oxides. That one was 1.6 to 1.8 times too high for five of nine films with much La or Zr, and only 0.4 to 0.6 of the four highest measured constants, those of Nb₂O₅, SrTa₂O₆, LaLuO₃ and a bismuth borate.", "electronic_dielectric_constant": 5.44, "static_dielectric_constant": 34.6, "mean_born_charges_e": {"La": 4.54, "O": -2.67, "Ti": 5.28}}, "run_times": ["r²SCAN+rVV10 relaxation, perturbation theory with a field and Allen–Feldman sums in our DFT code (100 atoms): 534 s on 16 vCPUs (AMD EPYC)."]}